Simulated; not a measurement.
{"step": "cyclo[CH(O)CHCHCHCHCH]* → cyclo[CCHCH(O)CHCHCH]* + H*", "face": "Ru(0001)", "about": "Part of a network of reactions for the thermal atomic layer deposition of Ru on itself. The slab was cut from the crystal at rev-vdW-DF2's lattice (a = 2.711, c = 4.276 Å), and is 6.4 Å thick, with its lowest 50% of atoms held. In rev-vdW-DF2's tests of this slab with Cl, CO and an adatom, a finer k-mesh than the energies' moved an energy of adsorption by up to 0.01 eV (0.5%), a wider cell (where the site was the same) by 0.01 eV (0.6%), and more held layers by 0.07 eV (3.3%), where the percentages are of those energies' mean size.", "method": "Plane-wave PAW DFT in our DFT code. rev-vdW-DF2 made the structures and vibrations, from starts that learned potentials proposed, and r²SCAN+rVV10, optB88-vdW and RPBE are single points on those structures. optB88-vdW is close kin to rev-vdW-DF2, so their agreement shows little, and RPBE has no dispersion, so it binds large fragments too weakly. A star marks what is adsorbed. Each fragment is alone in its cell on a clean face, where a film that grows is crowded and rough. Energies are electronic, with no zero-point energy unless they say so. The slab is Ru64, with its lowest 32 atoms held, in a cell of 1.02 nm² by 22.5 Å, with a dipole correction. Its k-mesh is 2×2 shifted for structures and 3×3 shifted for energies, which are extrapolated from a Gaussian smearing of 0.2 eV. Each energy had a search for lower electronic states. rev-vdW-DF2's also tested for a magnet, and the other methods have spin only where it found one. Wavenumbers are with the slab held still, so by the reduced mass the stretch of a bond to one of its atoms is too low, by up to about half where that atom is much the lighter. Reactants and products are each at their lowest found, and apart, from runs that aren't among those timed here. Atoms count as bonded within 1.22 times the sum of their covalent radii plus 0.1 Å, and hollows of different stacking aren't told apart.", "search": "The learned potential PET-MAD began 18 scans and 40 guesses with the bonds half made, and refined the lowest, which it also tried at 24 other places. Another learned potential climbed from 32 copies of the lowest tops. DFT tried 2 of the lowest paths, and a lower one may exist. Moves between sites and conformers are taken to be faster than the step. One calculator jumped between all these structures, which is the likely cause of any warning on its trajectory's energy.", "known_errors": ["Against 15 barriers of small molecules on Ru, Rh, Ir and NiAl, derived from measurements (three are those of functionals that match molecular beams, one of them RPBE), the mean absolute error was 0.41 eV (46% of the mean size) in rev-vdW-DF2, 0.50 (55%) in r²SCAN+rVV10, 0.35 (39%) in optB88-vdW and 0.16 (18%) in RPBE. On average rev-vdW-DF2 put the 7 from the gas 0.56 eV (77%) too low, the 5 splittings on the surface 0.29 eV (31%) too low and the 3 recombinations 0.28 eV (22%) too high. In rev-vdW-DF2, 29 differences between them of over 0.2 eV (0.87 on average) were 58% off, and 86% had the right sign. So rev-vdW-DF2 missed our pass mark (0.2 eV and 25%, with differences under 50% off and 85% right in sign). RPBE met it. Trends between faces are barely tested. No measured case had a halogen, a precursor or a large ligand, or was on Mo or a silicide.", "A random 162 steps were searched again on PET-MAD alone, about three times as hard and from another seed. In rev-vdW-DF2 its top was over 0.1 eV lower (about 14% of a typical barrier) in 24, and that much higher in 11. Only 10 of the lower ones were converged saddles that lead to the products, and those were at most 0.5 eV lower.", "As a test of the program alone, VASP made r²SCAN+rVV10 single points on the same structures for 1099 steps of smaller fragments without spin. Its barriers differed from our DFT code's by a mean 0.004 eV (0.6% of their mean size), and by at most 0.03."], "outcome": "The top is a saddle that was converged on DFT's forces, with a negative curvature along its mode. DFT relaxations from its two sides gave the structures before and after it. Those could stop at 0.05 eV/Å, so either may be a shelf and no true minimum.", "top_above_the_reactants_eV": {"rev-vdW-DF2": 0.85, "r²SCAN+rVV10": 0.87, "optB88-vdW": 0.92, "RPBE": 0.92, "range": "0.07 eV, 8% of their mean size (0.07 eV without RPBE)"}, "reaction_energy_eV": {"rev-vdW-DF2": 0.31, "r²SCAN+rVV10": 0.29, "optB88-vdW": 0.39, "RPBE": 0.39, "range": "0.10 eV, 29% of their mean size (0.10 eV without RPBE)", "signs": "agree"}, "rates": {"about": "By transition-state theory, at kT/h over the highest in free energy of the top and the two sides, with no tunnelling, diffusion or count of equivalent paths. Where two fragments meet, a constant is per site, and is to be multiplied by both coverages. The adsorbate's atoms vibrate harmonically on a rigid slab, with imaginary modes and those under 50 cm⁻¹ raised to that, which understates the entropy of what is loosely bound.", "°C": [200, 300, 400], "forward": {"rev-vdW-DF2_zero_point_change_to_the_top_eV": -0.18, "rev-vdW-DF2_prefactor_over_the_top_at_300_°C_per_s": "8.9e+12", "log10_rate_constant_per_s": {"rev-vdW-DF2": [5.8, 7.1, 8.1], "r²SCAN+rVV10": [5.5, 6.9, 7.9], "optB88-vdW": [5.0, 6.5, 7.5], "RPBE": [5.0, 6.5, 7.5], "range": [0.8, 0.6, 0.6], "range_without_RPBE": [0.8, 0.6, 0.6]}}, "backward": {"rev-vdW-DF2_zero_point_change_to_the_top_eV": -0.02, "rev-vdW-DF2_prefactor_over_the_top_at_300_°C_per_s": "1.3e+13", "log10_rate_constant_per_s": {"rev-vdW-DF2": [7.6, 8.6, 9.3], "r²SCAN+rVV10": [7.1, 8.2, 9.0], "optB88-vdW": [7.7, 8.7, 9.4], "RPBE": [7.7, 8.7, 9.4], "range": [0.6, 0.5, 0.4], "range_without_RPBE": [0.6, 0.5, 0.4]}}}, "in_rev-vdW-DF2": {"apart": {"cyclo[CH(O)CHCHCHCHCH]*": "O to 1 Ru; C to 1 Ru (×5)", "H*": "H to 3 Ru", "cyclo[CCHCH(O)CHCHCH]*": "O to 1 Ru; C to 1 Ru (×3); C to 3 Ru"}, "along_the_path": {"before": {"eV_against_the_top_on_the_structures_mesh": -0.85, "parting_C6–H7_Å": 1.1, "bonded": "O to 1 Ru; C to 1 Ru (×5)"}, "top": {"eV_against_the_top_on_the_structures_mesh": 0.0, "parting_C6–H7_Å": 1.68, "bonded": "O to 1 Ru; C to 1 Ru (×3); C to 3 Ru; H to 1 Ru"}, "after": {"eV_against_the_top_on_the_structures_mesh": -0.54, "parting_C6–H7_Å": 3.1, "bonded": "O to 1 Ru; C to 1 Ru (×3); C to 3 Ru; H to 3 Ru"}}, "at_the_top": {"bonds_to_the_slab_Å": {"O1–Ru(s)": [1.99], "C4–Ru(s)": [2.12], "C6–Ru(s)": [2.14, 2.27, 2.5], "H7–Ru(s)": [1.68], "C8–Ru(s)": [2.11], "C12–Ru(s)": [2.2]}, "own_bonds_Å": {"O1–C2": 1.42, "C2–C4": 1.54, "C4–C6": 1.45, "C6–C8": 1.47, "C8–C10": 1.44, "C2–C12": 1.52, "C10–C12": 1.43}, "bader_charge_e": -0.96, "bader_charges_e": {"O1": -0.95, "C2": 0.54, "C4": -0.14, "C6": -0.23, "C8": -0.12, "C10": -0.1, "C12": -0.12}, "work_function_eV": {"clean": 5.3, "with_it": 4.6}, "d_band_centre_of_the_bonded_atoms_when_clean_eV": -1.46, "largest_move_of_a_slab_atom_Å": 0.2, "wavenumbers_cm-1": "856i 99 147 155 261 347 366 374 417 431 460 496 550 597 648 738 768 792 827 850 903 925 942 968 1037 1106 1162 1210 1247 1289 1292 1328 1377 1774 2821 2980 3000 3026 3060", "structure_Å": "O1 0.00 0.00 2.02; C2 0.00 -1.32 2.55; H3 -0.08 -1.19 3.66; C4 -1.22 -2.10 2.03; H5 -2.19 -1.69 2.36; C6 -1.13 -3.50 1.69; H7 -2.52 -4.42 1.86; C8 0.08 -4.24 2.06; H9 0.00 -5.21 2.55; C10 1.29 -3.47 2.20; H11 2.20 -4.01 2.50; C12 1.30 -2.04 2.23; H13 2.18 -1.58 2.68; Ru(s) 0.36 0.23 0.07; Ru(s) -0.99 -2.09 -0.07; Ru(s) -2.34 -4.43 0.20; Ru(s) 0.40 -4.47 -0.02; Ru(s) 1.75 -2.11 0.07"}}, "run_times": ["a search for a fragment's poses with the learned potential PET-MAD (77 atoms): 211 s on 16 vCPUs (AMD EPYC).", "a search for a step's saddles with the learned potential PET-MAD (77 atoms): 892 s on 16 vCPUs (AMD EPYC).", "rev-vdW-DF2 search for a saddle and its ends in our DFT code, with the learned potential PET-MAD choosing the steps, 2 runs (77 atoms): 501 to 511 s each on 16 vCPUs (AMD EPYC).", "rev-vdW-DF2 relaxation of a slab in our DFT code (64 atoms): 29 s on 16 vCPUs (AMD EPYC).", "rev-vdW-DF2 single point on a slab in our DFT code, with a search for lower electronic states, 3 runs (64 to 77 atoms): 16 to 314 s each on 16 vCPUs (AMD EPYC).", "r²SCAN+rVV10 single point on a slab in our DFT code, with a search for lower electronic states, 2 runs (64 to 77 atoms): 130 to 165 s each on 16 vCPUs (AMD EPYC).", "optB88-vdW single point on a slab in our DFT code, with a search for lower electronic states, 2 runs (64 to 77 atoms): 32 to 84 s each on 16 vCPUs (AMD EPYC).", "RPBE single point on a slab in our DFT code, with a search for lower electronic states, 2 runs (64 to 77 atoms): 24 to 47 s each on 16 vCPUs (AMD EPYC).", "searches for saddles and their ends with a learned potential, and not DFT (77 atoms): 11 s on one shared H100.", "rev-vdW-DF2 force constants of an adsorbate by finite differences in our DFT code, 3 runs (77 atoms): 375 to 477 s each on 16 vCPUs (AMD EPYC)."]}